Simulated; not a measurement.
{"formula": "Y3RhCu3", "space_group": "C2/m", "property": "electric field gradients and quadrupole couplings", "method": {"name": "r²SCAN", "program": "dft", "known_error": "In our tests on 74 crystals, 83 quadrupole couplings of various elements lay typically 10% from the measured ones, and within 25% four times in five, though small ones can be far off."}, "notes": ["The gradients are for atoms at rest. Vzz is the tensor's principal value of largest size. A coupling is the size of eQVzz/h, for the isotope's tabulated quadrupole moment Q (Stone, IAEA, INDC(NDS)-0833, 2021). A site's number counts its element's sites in the structure's order."], "caution": "Some of these results are doubtful; see the notes after them.", "structure": {"cell": {"a": 9.994, "b": 3.93, "c": 15.004, "beta": 106.37}, "sites": [["Y", "4i", 0.0356, 0, 0.39], ["Y", "4i", 0.1068, 0, 0.9232], ["Y", "4i", 0.2458, 0, 0.2381], ["Rh", "4i", 0.2653, 0, 0.6242], ["Cu", "4i", 0.3644, 0, 0.4652], ["Cu", "4i", 0.3992, 0, 0.9241], ["Cu", "4i", 0.4697, 0, 0.7735]], "relaxed_in": "r²SCAN", "starting_structure": "a calculated one from the Alexandria database"}, "values": {"sites": {"Y1": {"Vzz_1e21_V_per_m2": 3.66, "asymmetry": 0.49}, "Y2": {"Vzz_1e21_V_per_m2": 3.61, "asymmetry": 0.52}, "Y3": {"Vzz_1e21_V_per_m2": 4.04, "asymmetry": 0.25}, "Rh": {"Vzz_1e21_V_per_m2": -8.27, "asymmetry": 0.52}, "Cu1": {"Vzz_1e21_V_per_m2": 2.04, "asymmetry": 0.76, "Vzz_axis": "at 79° to its shortest bond (to Rh)", "isotope": "63Cu", "quadrupole_coupling_size_MHz": 10.8, "highest_NQR_line_MHz": 5.92}, "Cu2": {"Vzz_1e21_V_per_m2": -5.28, "asymmetry": 0.11, "Vzz_axis": "at 34° to its shortest bond (to Cu)", "isotope": "63Cu", "quadrupole_coupling_size_MHz": 28.1, "highest_NQR_line_MHz": 14.1}, "Cu3": {"Vzz_1e21_V_per_m2": -6.45, "asymmetry": 0.05, "Vzz_axis": "at 41° to its shortest bond (to Cu)", "isotope": "63Cu", "quadrupole_coupling_size_MHz": 34.3, "highest_NQR_line_MHz": 17.2}}}, "ground_state": {"method": "r²SCAN", "program": "dft", "energy_above_hull_meV_per_atom": 62, "magnetic_order": "none"}, "notes_on_the_results": {"notes": ["By Löwdin's projections, Cu1's d orbitals hold 9.73 electrons, and dxy + dx²−y² − (dxz + dyz)/2 − dz² is −0.01, with z along the axis of Vzz; Cu2's d orbitals hold 9.71 electrons, and dxy + dx²−y² − (dxz + dyz)/2 − dz² is −0.01, with z along the axis of Vzz; Cu3's d orbitals hold 9.70 electrons, and dxy + dx²−y² − (dxz + dyz)/2 − dz² is +0.01, with z along the axis of Vzz. These counts move charge from anions to cations, so they compare only between sites with like neighbours, and to about 0.03 electron. A positive imbalance makes Vzz more positive, but uneven p orbitals, which aren't counted, often outweigh it.", "At Y1, Y2, Y3 and Rh, a coarser mesh of k-points may change the gradient by up to a quarter, or by 0.04 × 10²¹ V/m² where it is small."]}, "run_times": {"this_property": ["r²SCAN single point with electric field gradients, 2 runs (14 atoms): 43 s (400 k-points) and 95 s (784 k-points) on 16 vCPUs (Intel Xeon).", "r²SCAN single point (14 atoms, 400 k-points): 49 s on 16 vCPUs (AMD EPYC).", "Together these used 50 vCPU-minutes."]}}